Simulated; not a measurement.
{"formula": "FePS3", "space_group": "C2/m", "property": "the electronic and static permittivities, Born charges and optical vibrations at Γ", "method": {"name": "the dielectric response, starting from the crystal as relaxed in r²SCAN+D3", "program": "our DFT code", "in_general": "Perturbation theory gives the electronic permittivity and, except in most magnets, the Born charges. Where it can't take the ground state's functional, another stands in. Harmonic vibrations give the ions' part. Against measurements, r²SCAN's electronic permittivity was typically 5% off (HSE06's 2%), at worst 31% high or 66% low, and the top frequency 3%. Across 120 crystals, r²SCAN's static permittivity was typically 4% off below 20, and 21% above. Our DFT code gives the electrons' response and force constants. A repeat uses VASP. Our own scripts take slopes where runs give only forces or Berry phases, impose symmetry and sum rules, find the modes, and apply Gonze and Lee's formulas."}, "caution": "Some of these results are doubtful; see the notes after them.", "values": {"electronic_permittivity": null, "static_permittivity": null, "refractive_index": null, "birefringence": null, "lowest_optical_vibration_at_Γ_in_cm⁻¹": null, "highest_vibration_at_Γ_without_the_longitudinal_shift_in_cm⁻¹": null, "highest_vibration_at_Γ_with_the_longitudinal_shift_in_cm⁻¹": null}, "structure": {"cell": {"a": 5.861, "b": 10.295, "c": 6.669, "beta": 107.38}, "sites": [["Fe", "4g", 0, 0.1763, 0], ["P", "4i", 0.4464, 0, 0.8284], ["S", "4i", 0.2398, 0, 0.2407], ["S", "8j", 0.2477, 0.3337, 0.2494]], "relaxed_in": "r²SCAN+D3", "starting_structure": "a measured one from the Crystallography Open Database"}, "notes_on_the_results": {"notes": ["Permittivity: no result. With an atom moved, the Berry phase couldn't be found, as happens where a gap nearly closes."], "on_the_method": {"caveats": ["D3's coefficients change steeply with this crystal's size, which may have given it a false cell, energy, modulus or magnetic order."]}}, "run_times": {"this_calculation": ["Our DFT code, r²SCAN+D3 single point with Berry-phase polarisation, stopped by an error, 2 runs (20 atoms, 175 k-points, spin-polarised): 2.4 to 2.7 min each on 16 vCPUs (AMD EPYC)."]}}